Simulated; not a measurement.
{"formula": "PdHfF6", "space_group": "Fm-3m", "property": "phonon spectrum", "method": {"name": "harmonic phonons by finite displacements in r²SCAN", "program": "Our DFT code for the forces and phonopy 4.13 for the interpolation, with our own scripts for the force constants and sums", "known_error": "In our tests of r²SCAN, 11 of 136 crystals with a measured structure had an imaginary mode, and in 7 crystals whose lowest mode was at 20i to 73i cm⁻¹, VASP's lay within 9 cm⁻¹ of it."}, "notes": ["The force constants are from frozen waves at 4 distinct wavevectors, on a superlattice that is at least 11 Å across.", "Its magnetic state has less symmetry than its space group, as has any distortion that comes with it, which can split modes, and where it makes two kinds of one named point, the softer is listed.", "The LO–TO splitting is from Born charges and ε∞ found by perturbation theory in our DFT code with PBEsol+U, on the crystal as relaxed in PBEsol+U, with a U of 3.5 eV on Pd, so the longitudinal modes and the highest frequency are less sure than the rest.", "The zone's boundary is listed only where a wave doubles the cell.", "The dispersion's lines are in the reciprocal axes of the conventional cell, and run from Γ up to the wave that doubles the primitive cell. A point with * is interpolated, which is least sure for the lowest branches, and can make a real mode imaginary. At ζ = 0 the longitudinal modes have their shift for that direction. The moments make some equivalent directions unlike. Each line is only one of those, and its indices don't say which.", "A negative frequency is an imaginary one.", "The values leave out spin–orbit coupling.", "The remaining notes are on the crystal's structure and ground state.", "With spin–orbit coupling a gap in r²SCAN is usually too narrow, so it needn't be nearer the real one than the gap without.", "r²SCAN can choose the wrong magnetic order, or give one to a crystal that really has none."], "caution": "Some of these results are doubtful; see the notes after them.", "values": {"has_imaginary_modes": true, "most_imaginary_frequency_cm-1": -34, "most_imaginary_at": "Γ", "highest_frequency_cm-1": 665, "optical_frequencies_at_gamma_cm-1": [-34, -34, -34, 135, 135, 135, 178, 179, 179, 215, 215, 215, 223, 223, 223, 489, 489, 489, 524, 524, 665], "frequencies_at_zone_boundary_cm-1": {"X": [-33, 45, 45, 73, 92, 92, 139, 139, 140, 150, 164, 165, 194, 194, 227, 234, 234, 263, 489, 489, 491, 524, 610, 646], "L": [84, 84, 86, 86, 87, 98, 116, 132, 132, 169, 175, 175, 186, 186, 221, 221, 221, 240, 488, 488, 527, 527, 621, 653]}, "dispersion_cm-1": {"(ζ, 0, 0)": {"ζ = 0": [-34, -34, -33, 0, 0, 0, 135, 135, 135, 178, 179, 210, 215, 215, 215, 223, 223, 223, 489, 489, 524, 524, 611, 665], "ζ = 1/4*": [-34, 22, 22, 22, 22, 58, 133, 133, 136, 176, 176, 200, 211, 211, 214, 224, 228, 228, 490, 490, 520, 525, 614, 663], "ζ = 1/2*": [-33, 36, 36, 68, 68, 102, 129, 129, 137, 163, 171, 171, 206, 206, 225, 229, 233, 233, 491, 491, 510, 526, 616, 657], "ζ = 3/4*": [-33, 43, 43, 90, 90, 96, 131, 131, 139, 147, 166, 166, 199, 199, 227, 234, 234, 251, 490, 490, 497, 525, 613, 650], "ζ = 1": [-33, 45, 45, 73, 92, 92, 139, 139, 140, 150, 164, 165, 194, 194, 227, 234, 234, 263, 489, 489, 491, 524, 610, 646]}, "(ζ, ζ, 0)": {"ζ = 0": [-34, -34, -33, 0, 0, 0, 135, 135, 135, 178, 179, 210, 215, 215, 215, 223, 223, 223, 489, 489, 524, 524, 611, 665], "ζ = 1/4*": [19, 24, 31, 43, 57, 67, 129, 131, 137, 174, 180, 196, 201, 210, 214, 222, 228, 234, 488, 491, 523, 525, 614, 661], "ζ = 1/2*": [49, 66, 73, 84, 87, 110, 120, 125, 136, 161, 171, 174, 193, 204, 211, 215, 234, 247, 487, 493, 515, 526, 619, 652], "ζ = 3/4*": [45, 62, 72, 83, 89, 96, 129, 133, 137, 151, 161, 170, 198, 203, 213, 220, 239, 258, 488, 492, 499, 525, 616, 645], "ζ = 1": [-33, 45, 45, 73, 92, 92, 139, 139, 140, 150, 164, 165, 194, 194, 227, 234, 234, 263, 489, 489, 491, 524, 610, 646]}, "(ζ, ζ, ζ)": {"ζ = 0": [-34, -34, -33, 0, 0, 0, 135, 135, 135, 178, 179, 210, 215, 215, 215, 223, 223, 223, 489, 489, 524, 524, 611, 665], "ζ = 1/8*": [-20, -17, -17, 31, 31, 39, 132, 135, 135, 178, 178, 204, 211, 211, 214, 224, 224, 229, 489, 489, 524, 524, 612, 664], "ζ = 1/4*": [42, 44, 44, 60, 60, 74, 124, 135, 135, 177, 177, 191, 201, 201, 217, 224, 224, 235, 489, 489, 525, 525, 615, 660], "ζ = 3/8*": [69, 70, 70, 81, 81, 103, 111, 133, 133, 176, 176, 177, 191, 191, 220, 222, 222, 239, 488, 488, 527, 527, 619, 655], "ζ = 1/2": [84, 84, 86, 86, 87, 98, 116, 132, 132, 169, 175, 175, 186, 186, 221, 221, 221, 240, 488, 488, 527, 527, 621, 653]}}, "density_of_states": {"bin_width_cm-1": 40, "percent_of_modes": [2, 12, 12, 14, 14, 16, 4, 0, 0, 0, 0, 0, 12, 5, 0, 4, 4], "percent_imaginary": 0.8}, "mean_frequency_cm-1": null, "zero_point_energy_meV_per_atom": null, "vibrational_entropy_J_per_K_mol_atoms": null, "isochoric_heat_capacity_J_per_K_mol_atoms": null}, "structure": {"cell": {"a": 8.324}, "sites": [["Pd", "4a", 0, 0, 0], ["Hf", "4b", 0.5, 0.5, 0.5], ["F", "24e", 0.26, 0, 0]], "relaxed_in": "r²SCAN", "starting_structure": "a calculated one from the Open Quantum Materials Database"}, "ground_state": {"method": "r²SCAN", "program": "our DFT code", "energy_above_hull_meV_per_atom": 44, "magnetic_order": "antiferromagnetic"}, "notes_on_the_results": {"notes": ["There are imaginary modes at 2 of the 4 wavevectors that were calculated. The lowest calculated mode is 34i cm⁻¹ at Γ. It has 100% of its kinetic energy on F. F moves furthest. So the crystal would distort at 0 K, unless zero-point motion prevents it. Heat can make such a structure stable, which harmonic phonons can't show.", "The optical frequencies at Γ are without the shift of the longitudinal modes, which takes none above the highest.", "The sums over the modes don't count as values, since they need every mode to be real. With every imaginary mode, which is 0.8% of all, taken as a real one of the same size, the sums over the zone give a mean frequency of 247 cm⁻¹, a zero-point energy of 45.9 meV per atom, and at 298 K an entropy of 29.9 and a heat capacity of 21.4 J/(K·mol of atoms). The lowest gap in the spectrum runs from 140 to 146 cm⁻¹.", "The forces are those of its calculated antiferromagnetic order at 0 K.", "The remaining notes are on the crystal's structure and ground state.", "Another structure of this formula, one built by analogy in space group R-3, lies 8 meV per atom below the crystal.", "Without a U, the gap in r²SCAN of a compound with moments on an open d shell can be several times too narrow."]}, "run_times": {"this_property": ["Our DFT code, r²SCAN single point (16 atoms, 64 k-points, spin-polarised): 24 s on 4 vCPUs (AMD EPYC).", "Our DFT code, r²SCAN single point, 27 runs (spin-polarised): from 20 s (16 atoms, 64 k-points) to 50 s (32 atoms, 32 k-points) on 16 vCPUs (AMD EPYC), summing to 15 min.", "Our DFT code, PBEsol+U single point, 2 runs (16 atoms, spin-polarised): 11 s (32 k-points) and 23 s (196 k-points) on 4 vCPUs (AMD EPYC).", "Our DFT code, PBEsol+U relaxation (16 atoms, 32 k-points, spin-polarised, 5 steps): 19 s on 4 vCPUs (AMD EPYC).", "Our DFT code, PBEsol+U single point with band energies, 2 runs (16 atoms, 196 k-points, spin-polarised): 18 s (bands at 41 k-points) and 18 s (bands at 68 k-points) on 16 vCPUs (AMD EPYC).", "Our DFT code, PBEsol+U DFPT permittivity and Born charges with their ground state (16 atoms, 32 k-points, further k-points of its own for the field's response, spin-polarised): 45 s on 16 vCPUs (AMD EPYC).", "phonopy, phonon spectrum and thermal properties from given force constants (8 atoms): 4 s on 4 vCPUs (AMD EPYC).", "phonopy, phonon density of states from given force constants (8 atoms): 3 s on 4 vCPUs (AMD EPYC).", "phonopy, phonon dispersion from given force constants (8 atoms): 2 s on 4 vCPUs (AMD EPYC).", "Together these used 4.5 vCPU-hours."]}}